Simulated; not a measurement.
{"formula": "Li5NiOF5", "space_group": "P4/mmm", "property": "band gap", "method": {"name": "HSE06, without phonons or spin–orbit coupling", "program": "dft", "known_error": "In our tests on 44 magnetic insulators of 3d metals, HSE06 missed the measured gap, mostly an edge of absorption, by 0.7 eV on average, and was usually too wide."}, "notes": ["Whether the gap is direct is judged in the zone of the magnetic cell, which is twice as large as the crystal's primitive cell and folds its bands.", "Excitations within a partly filled d shell can absorb light far below this gap.", "The remaining notes are on the crystal's structure and ground state.", "r²SCAN+U can choose the wrong magnetic order, or give one to a crystal that really has none."], "structure": {"cell": {"a": 2.862, "c": 12.144}, "sites": [["Li", "1a", 0, 0, 0], ["Li", "2g", 0, 0, 0.33], ["Li", "2h", 0.5, 0.5, 0.162], ["Ni", "1d", 0.5, 0.5, 0.5], ["O", "1b", 0, 0, 0.5], ["F", "1c", 0.5, 0.5, 0], ["F", "2g", 0, 0, 0.1631], ["F", "2h", 0.5, 0.5, 0.3244]], "relaxed_in": "r²SCAN+U (U = 2.4 eV on Ni)", "starting_structure": "a calculated one from the Materials Project"}, "values": {"band_gap_eV": 4.61, "gap_type": "indirect", "least_direct_gap_eV": 4.67, "sizes_of_the_largest_moments_within_atomic_spheres_μB": {"Ni": 1.69}}, "ground_state": {"method": "r²SCAN+U", "program": "dft", "energy_above_hull_meV_per_atom": 37, "band_gap_eV": 3.43, "magnetic_order": "antiferromagnetic"}, "run_times": {"this_property": ["HSE06 single point with band energies (24 atoms, 30 k-points, bands at 8 k-points, spin-polarised): 34 s on 16 vCPUs (Intel Xeon)."]}}